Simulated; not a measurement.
{"layers_of": "I", "formula": "I", "series": "Only the coverage changes.", "face": "θ-CuAl₂(101)", "about": "Part of a network of reactions for the thermal atomic layer deposition of CuAl2 on itself. The slab was cut from the crystal at rev-vdW-DF2's lattice (a = 6.044, c = 4.870 Å), and is 6.3 Å thick, with its lowest 42% of atoms held and Al and Cu outermost. In rev-vdW-DF2 its surface energy is 20% above that of the lowest face that was tried, (001), at chemical potentials midway between those of the film's equilibria with its two neighbouring solids. In rev-vdW-DF2's tests of this slab with Cl, CO and an adatom, a finer k-mesh than the energies' moved an energy of adsorption by up to 0.03 eV (2.5%), a wider cell (where the site was the same) by 0.01 eV (1.1%), and more held layers by 0.11 eV (10.4%), where the percentages are of those energies' mean size. By rev-vdW-DF2's static energies this ending would take up more Al even at the film's Al-poor limit, so a lone fragment here binds to a face that would probably be partly covered. The film is taken to be this form of the crystal, though it may grow in another, or be amorphous.", "method": "Plane-wave PAW DFT in our DFT code. rev-vdW-DF2 made the structures and vibrations, from starts that learned potentials proposed, and r²SCAN+rVV10, optB88-vdW and RPBE are single points on those structures. optB88-vdW is close kin to rev-vdW-DF2, so their agreement shows little. RPBE has no dispersion, so it binds large fragments too weakly, to the slab and to each other. A star marks what is adsorbed. Energies are electronic, with no zero-point energy unless they say so. PET-MAD ran with D3 dispersion. The slab is Al48Cu24, with its lowest 30 atoms held, in a cell of 1.41 nm² by 22.5 Å, with a dipole correction. Its k-mesh is 2×2 shifted for structures and 3×3 shifted for energies, which are extrapolated from a Gaussian smearing of 0.2 eV. Each energy had a search for lower electronic states. rev-vdW-DF2's also tested for a magnet, and the other methods have spin only where it found one. Each layer is the lowest that was found with every copy whole and touching the slab, and with no atom of the slab over about 1.8 Å from its site. It has to repeat with the cell, so an order that doesn't fit is missed. Copies may not come within bonding distance, of about 1.25 single bonds, except by metal, Si or B atoms, or as bare P. Nothing here tests a layer against breaking up, or against a compound of the film.", "known_errors": ["Against 9 binding energies of H, O and small molecules on Ru, Rh and Ir, derived from measurements, the mean absolute error was 0.33 eV (29% of the mean size) in rev-vdW-DF2, 0.49 (43%) in r²SCAN+rVV10, 0.33 (29%) in optB88-vdW and 0.29 (25%) in RPBE. In rev-vdW-DF2, all of them were too strong. RPBE's error is mostly that of NH₃ and two alkanes, which it binds too weakly or not at all. In rev-vdW-DF2, 7 differences between them of over 0.2 eV (0.61 on average) were 25% off, and 100% had the right sign. So rev-vdW-DF2 missed our pass mark (0.2 eV and 25%, with differences under 50% off and 85% right in sign). Trends between faces are barely tested. No measured case had a halogen, a precursor or a large ligand, or was on Mo or a compound.", "Against the 7 densest layers seen in vacuum on Ru and Rh, the mean absolute error was 0.10 of a layer (17% of the mean size) in rev-vdW-DF2, 0.14 (23%) in r²SCAN+rVV10, 0.10 (17%) in optB88-vdW and 0.08 (14%) in RPBE. Ours end where one more molecule binds by under 30 kT, partly at assumed temperatures, and Cl's and Br's were 56% and 31% too dense in rev-vdW-DF2, though slow sticking may limit the measured ones. Against 2 measured falls of binding with coverage on Ru, the mean absolute error was 0.18 eV (41% of the mean size) in rev-vdW-DF2, 0.15 (34%) in r²SCAN+rVV10, 0.18 (40%) in optB88-vdW and 0.07 (16%) in RPBE. So rev-vdW-DF2 met our pass mark (20% in the layers, and 0.2 eV and 50% in the falls). No measured case was of a large ligand, or on Mo or a compound.", "For 42 random fragments and faces, a search twice as long from another seed differed by 0.010 eV a copy on average over 216 counts (4% of their mean change with coverage), and 0.24 at worst, where no atom of the slab had moved by over 0.8 Å. Where one had, it was 0.037 eV a copy on average over 69 counts (11% of their mean change with coverage), and 0.23 at worst.", "In 54 random cases with no spin in the narrower cells, VASP's r²SCAN+rVV10 gave the changes in a copy's mean energy with coverage within 0.011 eV of this program's on average (2.4% of their mean size), and 0.05 eV at worst."], "search": "At each count the learned potential PET-MAD began 64 to 80 relaxations, of ordered and random arrangements and of changes to the lowest. Another learned potential also ranked the lowest, with short anneals. DFT relaxed up to 4 of each count, and a lower one may exist.", "reaction": "½ I2(g) → I*", "how_to_read": "A further copy's energy is the mean for those added since the row before. Structures have z from the clean slab's highest atom. Only the last listed copy vibrates, with everything else still, and it needn't be a typical one.", "clean_face_in_rev-vdW-DF2": {"sides_Å": [[12.09, 0.0], [-3.02, 11.64]], "repeats_of_its_smallest_cell": 6, "work_function_eV": 4.6, "highest_atoms_Å": "Cu -0.02 5.92 -2.20; Cu 6.03 5.92 -2.20; Cu 3.01 2.04 -2.20; Cu 9.05 2.04 -2.20; Cu 9.05 9.81 -2.20; Cu 3.01 9.81 -2.20; Al 10.03 4.37 -1.84; Al 3.99 4.37 -1.84; Al 0.96 0.49 -1.84; Al 7.01 0.49 -1.84; Al 7.01 8.26 -1.84; Al 0.96 8.26 -1.84; Al 2.02 5.88 -0.70; Al 8.06 5.88 -0.70; Al 5.04 2.00 -0.70; Al 11.09 1.99 -0.70; Al -1.00 9.76 -0.70; Al 5.04 9.76 -0.70; Cu 0.02 4.31 -0.32; Cu 6.06 4.31 -0.31; Cu 3.04 0.43 -0.31; Cu 9.08 0.42 -0.32; Cu 9.08 8.19 -0.32; Cu 3.04 8.19 -0.32; Al 4.68 6.40 0.00; Al -1.36 6.40 0.00; Al 7.71 2.52 0.00; Al 1.66 2.52 0.00; Al 1.66 10.29 0.00; Al 7.71 10.28 0.00"}, "layers": [{"copies": 1, "per_nm²": 0.7, "each_further_copy_eV": {"rev-vdW-DF2": -1.74, "r²SCAN+rVV10": -1.97, "optB88-vdW": -1.76, "RPBE": -1.4, "range": "0.57 eV, 33% of their mean size (0.23 eV without RPBE)", "signs": "agree"}, "in_rev-vdW-DF2": {"copies_by_their_bonds": {"I to 1 Al and 1 Cu": 1}, "bonds_to_the_slab_Å": {"I–Al": "2.63", "I–Cu": "2.74"}, "mean_bader_charge_e": -0.58, "work_function_eV": 4.63, "largest_move_of_a_slab_atom_Å": 0.18, "the_last_copy's_wavenumbers_cm-1": "23 57 117", "structure_Å": "I -0.55 5.43 2.14"}}, {"copies": 3, "per_nm²": 2.1, "each_further_copy_eV": {"rev-vdW-DF2": -1.78, "r²SCAN+rVV10": -2.04, "optB88-vdW": -1.79, "RPBE": -1.4, "range": "0.64 eV, 37% of their mean size (0.26 eV without RPBE)", "signs": "agree"}, "mean_of_all_copies_eV": {"rev-vdW-DF2": -1.76, "r²SCAN+rVV10": -2.02, "optB88-vdW": -1.78, "RPBE": -1.4}, "in_rev-vdW-DF2": {"copies_by_their_bonds": {"I to 1 Al and 1 Cu": 3}, "bonds_to_the_slab_Å": {"I–Al": "2.62 to 2.65", "I–Cu": "2.71 to 2.76"}, "to_the_nearest_other_copy_Å": "4.88", "mean_bader_charge_e": -0.57, "work_function_eV": 4.63, "largest_move_of_a_slab_atom_Å": 0.16, "the_last_copy's_wavenumbers_cm-1": "24 58 117", "structure_Å": "I 2.42 1.52 2.15; I -0.56 5.38 2.12; I 8.56 9.27 2.13"}}, {"copies": 5, "per_nm²": 3.6, "each_further_copy_eV": {"rev-vdW-DF2": -1.75, "r²SCAN+rVV10": -2.0, "optB88-vdW": -1.76, "RPBE": -1.36, "range": "0.64 eV, 37% of their mean size (0.25 eV without RPBE)", "signs": "agree"}, "mean_of_all_copies_eV": {"rev-vdW-DF2": -1.76, "r²SCAN+rVV10": -2.01, "optB88-vdW": -1.77, "RPBE": -1.39}, "in_rev-vdW-DF2": {"copies_by_their_bonds": {"I to 1 Al and 1 Cu": 5}, "bonds_to_the_slab_Å": {"I–Al": "2.61 to 2.65", "I–Cu": "2.71 to 2.78"}, "to_the_nearest_other_copy_Å": "4.85 to 4.87", "mean_bader_charge_e": -0.56, "work_function_eV": 4.61, "largest_move_of_a_slab_atom_Å": 0.16, "the_last_copy's_wavenumbers_cm-1": "23 52 120", "structure_Å": "I -0.55 5.41 2.13; I 8.58 9.27 2.13; I 2.46 1.50 2.13; I 2.47 9.25 2.12; I 5.48 5.44 2.15"}}, {"copies": 6, "per_nm²": 4.3, "each_further_copy_eV": {"rev-vdW-DF2": -1.76, "r²SCAN+rVV10": -2.03, "optB88-vdW": -1.78, "RPBE": -1.35, "range": "0.68 eV, 39% of their mean size (0.27 eV without RPBE)", "signs": "agree"}, "mean_of_all_copies_eV": {"rev-vdW-DF2": -1.76, "r²SCAN+rVV10": -2.01, "optB88-vdW": -1.77, "RPBE": -1.38}, "in_rev-vdW-DF2": {"copies_by_their_bonds": {"I to 1 Al and 1 Cu": 6}, "bonds_to_the_slab_Å": {"I–Al": "2.63", "I–Cu": "2.73"}, "to_the_nearest_other_copy_Å": "4.91 to 4.92", "mean_bader_charge_e": -0.55, "work_function_eV": 4.58, "largest_move_of_a_slab_atom_Å": 0.14, "the_last_copy's_wavenumbers_cm-1": "24 54 119", "structure_Å": "I 2.46 9.26 2.13; I 8.51 9.27 2.13; I 5.49 5.39 2.13; I 8.51 1.51 2.13; I 11.53 5.39 2.13; I 2.46 1.50 2.14"}}, {"copies": 7, "per_nm²": 5.0, "each_further_copy_eV": {"rev-vdW-DF2": -1.13, "r²SCAN+rVV10": -1.05, "optB88-vdW": -1.14, "RPBE": -0.45, "range": "0.69 eV, 73% of their mean size (0.09 eV without RPBE)", "signs": "agree"}, "mean_of_all_copies_eV": {"rev-vdW-DF2": -1.67, "r²SCAN+rVV10": -1.88, "optB88-vdW": -1.68, "RPBE": -1.25}, "in_rev-vdW-DF2": {"copies_by_their_bonds": {"I to 1 Al and 1 Cu": 6, "I to 2 Al": 1}, "bonds_to_the_slab_Å": {"I–Al": "2.62 to 2.83", "I–Cu": "2.67 to 2.83"}, "to_the_nearest_other_copy_Å": "3.88 to 4.58", "mean_bader_charge_e": -0.56, "work_function_eV": 4.64, "largest_move_of_a_slab_atom_Å": 0.73, "the_last_copy_is_bonded": "I to 1 Al and 1 Cu", "the_last_copy's_wavenumbers_cm-1": "41 63 116", "structure_Å": "I 5.36 5.26 2.13; I 1.85 8.53 2.08; I 5.53 0.70 1.80; I 9.26 1.90 1.99; I 8.34 9.14 2.13; I 1.65 1.22 2.16; I -0.73 5.35 2.09"}}, {"copies": 8, "per_nm²": 5.7, "mean_of_all_copies_eV": {"rev-vdW-DF2": -1.63, "r²SCAN+rVV10": -1.81, "optB88-vdW": -1.64, "RPBE": -1.17}, "in_rev-vdW-DF2": {"copies_by_their_bonds": {"I to 1 Al and 1 Cu": 5, "I to 2 Al and 1 Cu": 2, "I to 1 Al": 1}, "bonds_to_the_slab_Å": {"I–Al": "2.62 to 2.89", "I–Cu": "2.67 to 2.88"}, "to_the_nearest_other_copy_Å": "3.79 to 4.03", "mean_bader_charge_e": -0.56, "work_function_eV": 4.68, "largest_move_of_a_slab_atom_Å": 0.85, "the_last_copy_is_bonded": "I to 1 Al and 1 Cu", "the_last_copy's_wavenumbers_cm-1": "49 69 109", "structure_Å": "I 1.93 9.07 2.09; I 1.90 1.34 2.01; I 4.00 4.49 1.88; I 7.87 0.61 2.04; I -0.26 5.53 2.06; I 5.81 7.97 2.07; I 7.99 4.53 1.79; I 9.24 9.58 2.02"}}, {"copies": 9, "per_nm²": 6.4, "mean_of_all_copies_eV": {"rev-vdW-DF2": -1.58, "r²SCAN+rVV10": -1.76, "optB88-vdW": -1.6, "RPBE": -1.1}, "in_rev-vdW-DF2": {"copies_by_their_bonds": {"I to 1 Al and 1 Cu": 5, "I to 2 Al and 1 Cu": 2, "I to 2 Al": 2}, "bonds_to_the_slab_Å": {"I–Al": "2.64 to 3.00", "I–Cu": "2.62 to 3.08"}, "to_the_nearest_other_copy_Å": "3.78 to 3.98", "mean_bader_charge_e": -0.56, "work_function_eV": 4.66, "largest_move_of_a_slab_atom_Å": 0.7, "the_last_copy_is_bonded": "I to 2 Al", "the_last_copy's_wavenumbers_cm-1": "44 78 99", "structure_Å": "I 8.85 1.55 2.05; I 4.69 8.41 1.82; I 8.61 9.26 2.09; I 5.12 0.38 1.89; I -0.93 4.90 2.00; I 7.22 5.31 1.95; I 1.23 1.19 1.86; I 0.72 8.30 1.96; I 3.38 4.46 2.13"}}, {"copies": 10, "per_nm²": 7.1, "mean_of_all_copies_eV": {"rev-vdW-DF2": -1.44, "r²SCAN+rVV10": -1.59, "optB88-vdW": -1.45, "RPBE": -0.93}, "in_rev-vdW-DF2": {"copies_by_their_bonds": {"I to 1 Al and 1 Cu": 4, "I to 2 Al and 1 Cu": 3, "I to 1 Al": 2, "I to 2 Al": 1}, "bonds_to_the_slab_Å": {"I–Al": "2.60 to 3.08", "I–Cu": "2.56 to 2.81"}, "to_the_nearest_other_copy_Å": "3.47 to 3.95", "mean_bader_charge_e": -0.55, "work_function_eV": 4.86, "largest_move_of_a_slab_atom_Å": 0.91, "the_last_copy_is_bonded": "I to 1 Al and 1 Cu", "the_last_copy's_wavenumbers_cm-1": "67 82 118", "structure_Å": "I 3.92 4.46 1.69; I 1.98 9.06 1.95; I -2.57 9.45 1.99; I 6.20 1.17 2.11; I 10.81 2.06 2.53; I -0.25 5.79 2.00; I 5.92 7.27 2.71; I 5.95 10.58 1.65; I 8.04 4.49 1.67; I 2.32 1.09 2.01"}}], "denser_layers": "With 12 copies DFT's relaxations left no such layer: one of the slab's atoms left its site (6 starts); a copy rose out of contact with the slab (1 start). So the last row is where the search ended, and a real layer may saturate before or after it.", "whether_the_methods_agree_on_further_copies": {"margin_eV": 0.05, "on_each_member's_sign": {"agree": 5, "disagree": 0}, "on_each_pair's_order": {"agree": 4, "disagree": 1, "too_close_to_tell": 5}}, "doubts": ["Some of these results are doubtful; see the notes after them."], "notes_on_the_results": {"doubts": ["With 8, 10 in the cell, atoms of the slab move by up to 0.9 Å, which the listed structures don't show. So those energies include a lifting of atoms or a rebuilding of the face, which wasn't searched for itself. They can lie several eV a cell above the lowest, so no further copy's energy is listed between such a row and the next."]}, "run_times": ["a search for a fragment's layers with the learned potential PET-MAD (90 atoms): 3,161 s on 16 vCPUs (Intel Xeon).", "anneals by molecular dynamics, and relaxations with a learned potential, and not DFT, 10 runs (73 to 85 atoms): 91 to 136 s each on one shared H100.", "relaxations with a learned potential, and not DFT, 10 runs (73 to 85 atoms): 1 to 3 s each on one shared H100.", "rev-vdW-DF2 relaxation of a slab in our DFT code, 37 runs (72 to 85 atoms): 46 to 686 s each on 16 vCPUs (AMD EPYC, Intel Xeon).", "rev-vdW-DF2 single point on a slab in our DFT code, with a search for lower electronic states, 10 runs (72 to 82 atoms): 18 to 700 s each on 16 vCPUs (AMD EPYC, Intel Xeon).", "r²SCAN+rVV10 single point on a slab in our DFT code, with a search for lower electronic states, 9 runs (72 to 82 atoms): 140 to 447 s each on 16 vCPUs (AMD EPYC, Intel Xeon).", "optB88-vdW single point on a slab in our DFT code, with a search for lower electronic states, 9 runs (72 to 82 atoms): 28 to 97 s each on 16 vCPUs (AMD EPYC, Intel Xeon).", "RPBE single point on a slab in our DFT code, with a search for lower electronic states, 9 runs (72 to 82 atoms): 21 to 128 s each on 16 vCPUs (AMD EPYC, Intel Xeon).", "rev-vdW-DF2 force constants of an adsorbate by finite differences in our DFT code, 8 runs (73 to 82 atoms): 68 to 164 s each on 16 vCPUs (AMD EPYC, Intel Xeon)."]}